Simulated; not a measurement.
{"formula": "LiBa4Ga5Se12", "space_group": "P-42_1c", "property": "a calculation that gave no result", "of": "relaxed structure and ground state", "method": {"name": "r²SCAN", "program": "ABINIT 10.8.3", "in_general": "The crystal is relaxed with density functional theory in ABINIT, a plane-wave PAW code, using r²SCAN, a meta-GGA functional, with spin. DFT starts from a learned potential's guess (PET-MAD or PET-OMat) where that lies near the starting structure, and from the starting structure too where the guess goes far. A few collinear magnetic orders are tried wherever a moment survives, and the relaxation keeps the starting symmetry unless such an order lowers it. All this is at 0 K, for perfectly ordered crystals, without zero-point energy, spin–orbit coupling, a Hubbard U or long-range dispersion forces. ABINIT's PAW files are the JTH set, which was made with PBE."}, "notes": ["Its times may leave out other runs that it had begun."], "structure": {"relaxed_in": null, "starting_structure": "a measured one from the Crystallography Open Database", "before_relaxation": {"space_group": "P-42_1c", "cell": {"a": 13.591, "c": 6.515}, "sites": [["Li", "2a", 0, 0, 0], ["Ba", "8e", 0.0224, 0.2997, 0.0478], ["Ga", "2b", 0, 0, 0.5], ["Ga", "8e", 0.1416, 0.7566, 0.553], ["Se", "8e", 0.0123, 0.6405, 0.5455], ["Se", "8e", 0.0896, 0.9, 0.7392], ["Se", "8e", 0.196, 0.7919, 0.2097]]}}, "notes_on_the_results": {"notes": ["Our own script stopped ABINIT's run of band energies, because its log had been silent for 30 minutes. But ABINIT logs only the first k-point of such a run, so it was probably still working. That is listed as an error, though the stop was ours."]}, "run_times": {"this_calculation": ["The learned potential PET-MAD, first guess at the structure, which DFT may not use (44 atoms): 14 s on 4 vCPUs (Intel Xeon).", "ABINIT, r²SCAN single point, 2 runs (44 atoms): 26 min (4 k-points, spin-polarised, light settings) and 29 min (24 k-points) on 16 vCPUs (Intel Xeon).", "The learned potential PET-OMat, finite-difference Hessian to precondition DFT's relaxation (44 atoms): 13 s on 4 vCPUs (AMD EPYC).", "ABINIT, r²SCAN relaxation (44 atoms, 4 k-points, 3 steps): 50 min on 16 vCPUs (Intel Xeon).", "ABINIT, r²SCAN single point with band energies, unfinished, 2 runs (44 atoms): 48 min (8 k-points) and 54 min (24 k-points) on 16 vCPUs (AMD EPYC).", "Together these used 55 vCPU-hours."]}}